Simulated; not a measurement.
{"formula": "Sr2PaNpS6", "space_group": "P2_1/c", "property": "electric field gradients and quadrupole couplings", "method": {"name": "r²SCAN+rVV10", "program": "dft", "known_error": "In our tests on 74 crystals, none a known magnet or with a U, 83 quadrupole couplings lay typically 10% from the measured ones, but small ones can be far off, and in four salts with nearly degenerate d orbitals Fe's Mössbauer splittings were mostly 1.6 to 3 times too large."}, "notes": ["The gradients are for atoms at rest. Vzz is the tensor's principal value of largest size. A coupling is the size of eQVzz/h, for the isotope's tabulated quadrupole moment Q (Stone, IAEA, INDC(NDS)-0833, 2021). A site's number counts its element's sites in the structure's order.", "Spin–orbit coupling is left out, which can move the gradients at and beside Pa and Np. In our tests it moved some heavy elements' by next to nothing, and Bi's in Bi₂Se₃ by over half.", "The gradients are those of the magnetic state, whose order, uneven filling of the orbitals or slight distortion can give a site a gradient or an asymmetry that the structure's symmetry forbids. Where it makes a site's atoms differ, the largest is given. An NQR line leaves out the hyperfine field of that order, which would split it.", "The remaining notes are on the crystal's structure and ground state.", "Few compounds of Pa have been made, so a missing competing phase is likelier than usual.", "A partly filled 5f shell has several states in r²SCAN, and a calculation can end in one that is up to 0.1 eV per atom above the lowest, with another gap and another ranking of the magnetic orders.", "The ground state's moments on neptunium are the spins alone, without the orbital moments that spin–orbit coupling brings. The real moments on neptunium, and their order, may be quite different, or they may vanish.", "r²SCAN puts the filled 5f levels of neptunium too high and the empty ones too low, so the real gap may be much wider than r²SCAN's.", "The ground state's two gaps alone don't show whether spin–orbit coupling has inverted the bands.", "With spin–orbit coupling a gap in r²SCAN+rVV10 is usually too narrow, unless the bands are inverted, so it needn't be nearer the real one than the gap without.", "r²SCAN+rVV10 can choose the wrong magnetic order, or give one to a crystal that really has none."], "caution": "Some of these results are doubtful; see the notes after them.", "values": {"sites": {"Sr": {"Vzz_1e21_V_per_m2": -3.99, "asymmetry": 0.63, "isotope": "87Sr", "quadrupole_coupling_size_MHz": 29.4, "highest_NQR_line_MHz": 4.74}, "Pa": {"Vzz_1e21_V_per_m2": null}, "Np": {"Vzz_1e21_V_per_m2": null}, "S1": {"Vzz_1e21_V_per_m2": 0.79, "asymmetry": 0.25, "Vzz_axis": "at 79° to its shortest bond (to Pa)", "isotope": "33S", "quadrupole_coupling_size_MHz": 1.33, "highest_NQR_line_MHz": 0.67}, "S2": {"Vzz_1e21_V_per_m2": 1.9, "asymmetry": 0.8, "Vzz_axis": "at 87° to its shortest bond (to Pa)", "isotope": "33S", "quadrupole_coupling_size_MHz": 3.18, "highest_NQR_line_MHz": 1.75}, "S3": {"Vzz_1e21_V_per_m2": 2.06, "asymmetry": 0.48, "Vzz_axis": "at 87° to its shortest bond (to Pa)", "isotope": "33S", "quadrupole_coupling_size_MHz": 3.47, "highest_NQR_line_MHz": 1.8}}}, "structure": {"cell": {"a": 6.943, "b": 7.504, "c": 12.284, "beta": 124.12}, "sites": [["Sr", "4e", 0.2803, 0.0821, 0.7524], ["Pa", "2a", 0, 0, 0], ["Np", "2d", 0.5, 0, 0.5], ["S", "4e", 0.1209, 0.0449, 0.2437], ["S", "4e", 0.2467, 0.7006, 0.0673], ["S", "4e", 0.3679, 0.1859, 0.0599]], "relaxed_in": "r²SCAN+rVV10", "starting_structure": "a calculated one from the Alexandria database"}, "ground_state": {"method": "r²SCAN+rVV10", "program": "dft", "energy_above_hull_meV_per_atom": 5, "magnetic_order": "ferromagnetic", "kind_of_order_is_decided_in_this_method": false}, "notes_on_the_results": {"notes": ["In 10²¹ V/m², Vzz comes out as −6.89 (asymmetry 0.29) at Pa and −11.3 (asymmetry 0.27) at Np. That isn't given as a value, since the f shell may be partly filled, and this calculation can't be relied on for which of its orbitals are filled.", "By Löwdin's projections, S1's p orbital along the axis of Vzz holds 1.56 electrons, and the two across it 1.53 each on average; S2's p orbital along the axis of Vzz holds 1.56 electrons, and the two across it 1.54 each on average; S3's p orbital along the axis of Vzz holds 1.55 electrons, and the two across it 1.53 each on average. These counts move charge from anions to cations, so they compare only between sites with like neighbours, and to about 0.03 electron. In our tests an imbalance of under 0.2 electron followed the gradient poorly.", "Where the asymmetry is near 1, Vzz's sign and axis say little.", "The remaining notes are on the crystal's structure and ground state.", "The magnetic order is undecided, since the states that were compared may fill their orbitals differently."]}, "run_times": {"this_property": ["r²SCAN+rVV10 single point with electric field gradients (20 atoms, 80 k-points, spin-polarised): 4.8 min on 16 vCPUs (Intel Xeon).", "r²SCAN+rVV10 single point (20 atoms, 80 k-points, spin-polarised): 4.5 min on 16 vCPUs (Intel Xeon).", "Together these used 2.5 vCPU-hours."]}}